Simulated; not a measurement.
{"material": "amorphous SiO₂/largely crystalline HfO₂ with an oxide layer of 75% La and 25% Al", "family": "dipole layers between amorphous silica and largely crystalline hafnia", "design": {"dopant": "La", "codopant": "Al", "share": 25}, "added_cations_1e14_per_cm2": {"Al": 1.81, "La": 5.44}, "method": "Learned potentials made this structure. NEP89 quenched the two films, and PET-MAD relaxed them, and then, with every mass set to 25 u, melted the middle of the stack at 5000 K, held it at 3200 K for 4.5 ps, cooled it to 1400 K in 9 ps and then to 100 K, and relaxed it. r²SCAN at 500 eV (PAW, Γ point, dipole correction) then relaxed it for up to 12 steps, towards 0.12 eV/Å. Atoms tagged 0 stayed where the potentials put them, and those tagged 2 moved as one body. The undoped stacks' and crystalline oxides' values were calculated beforehand in the DFT code, with the same PAW files. A threshold shift is the vacuum step of a blank, which is the same stack with a layer of HfO₂, less this stack's.", "check_against_measurements": "This method missed its check: for six elements, differences between mean shifts were 0.32 V off, where 0.25 was allowed and predicting no change gives 0.44. That supports a large change's direction, and not its size. The other quantities are unchecked. Measured with Al alone, in other stacks: +40 mV for each 10¹⁴/cm² (Suarez-Segovia et al., IEEE Electron Device Letters), and +0.12 V for 0.56 nm of its oxide (Zheng et al., IEEE Transactions on Electron Devices, 2022).", "limits": "There is no silicon channel, gate metal or fixed charge, and the layer was put at the interface by hand. The potentials have no explicit long-range electrostatics. PET-MAD's energies favour large dipoles more than r²SCAN's do, so it probably exaggerates differences between layers. The slab's free faces can set its gap. The melt's height is fixed by an assumed volume for each oxide, which the added thickness mostly repeats.", "note": "This is one small glass. Its step scatters from glass to glass by 0.6 to 1.2 V, depending on the layer, so only the mean of many is a prediction. A state's shares are as the DFT code divides it among the atoms, and another division would give other shares.", "zero_of_the_shifts": "The blank only adds HfO₂ to HfO₂, which should shift nothing, yet its vacuum step lies 0.26 ± 0.05 V from that of the stack with no layer, for an unknown cause. So the zero of these shifts is unsure by about that much, and those from the blank were mostly more negative than the measured ones.", "threshold_shift_of_all_cells_V": {"mean": -0.486, "standard_error": 0.073, "cells": 128, "mean_from_the_stack_with_no_layer": -0.221}, "r2SCAN": {"vacuum_step_hafnia_less_silica_eV": -1.368, "slab_gap_eV": 4.334, "highest_filled_state_shares": {"Si": 0.0, "O": 0.93, "Hf": 0.06, "Al": 0.0, "La": 0.0}, "lowest_empty_state_shares": {"Si": 0.0, "O": 0.4, "Hf": 0.57, "Al": 0.0, "La": 0.02}, "threshold_shift_V": 0.127, "largest_force_left_eV_per_angstrom": 0.118, "dopants": {"Al": {"effective_coordination_number": 3.98, "oxygen_bond_angstrom": 1.754, "share_of_its_oxygens_on_Si": 0.38, "share_of_its_oxygens_on_Hf": 0.38}, "La": {"effective_coordination_number": 5.08, "oxygen_bond_angstrom": 2.409, "share_of_its_oxygens_on_Si": 0.61, "share_of_its_oxygens_on_Hf": 0.55}}, "Si_O_Si_bridges": 39, "oxygens_on_one_Si": 18, "O_O_bonds": 0}, "structure_from_the_learned_potentials": {"cell_angstrom": [10.5, 10.5, 29.0], "elements": "Si Si O O O O Si Si O Si Si Si O O Si O O O O O Si Si Si O Si Si O O Si Si O Si O O O O O Si Si O O O O O O O O O O O Si O Si O O O Si O O O Si O O O O O O O O Si Si O O O O O Hf Hf Hf O O O Hf O O O O O Hf O Hf O Hf O O O O Hf O O Hf O Hf Hf Hf O O Hf Hf O Hf O O O O O Hf O O O O O Hf Hf Hf O Hf O Hf O O O O O O Hf O O O O O Hf O Hf Al O O La La La O O O O O La La Al La O O O O O", "tags": "11101110100010000010101010011111000100001110011001001010010111100110010111211111121212222121212112221222111211222212111221212112221111222222112111111111111111111111", "positions_angstrom": [[3.453, 3.958, 12.823], [8.135, 1.051, 9.222], [1.978, 5.761, 9.625], [2.651, 1.291, 7.225], [4.957, 4.498, 12.97], [9.35, 0.702, 10.291], [3.639, 7.896, 12.253], [8.625, 1.405, 6.116], [4.38, 6.601, 11.561], [2.862, 2.906, 7.156], [1.826, 6.92, 8.509], [10.411, 3.842, 6.066], [2.25, 7.408, 13.024], [6.499, 3.457, 7.389], [7.624, 4.631, 7.433], [4.256, 3.054, 6.234], [7.015, 5.874, 6.609], [8.949, 10.359, 5.693], [6.837, 6.212, 12.608], [7.37, 8.236, 5.568], [0.018, 10.315, 11.084], [3.783, 0.12, 7.263], [2.202, 4.149, 9.832], [3.461, 9.398, 6.232], [5.561, 5.546, 11.867], [7.291, 8.768, 8.774], [8.755, 1.414, 7.759], [9.73, 1.138, 15.195], [8.622, 0.839, 16.287], [7.407, 3.973, 10.223], [10.163, 8.792, 11.31], [1.396, 6.118, 13.553], [2.096, 7.242, 5.362], [6.136, 8.044, 7.884], [7.091, 1.838, 5.63], [2.621, 5.004, 13.8], [9.135, 4.276, 6.979], [0.604, 6.722, 5.85], [6.324, 7.329, 6.42], [3.176, 3.6, 8.614], [3.4, 2.532, 13.589], [2.019, 0.603, 14.818], [7.419, 2.378, 9.872], [7.843, 4.937, 8.997], [9.776, 2.42, 5.484], [7.508, 7.996, 10.149], [1.571, 8.37, 9.146], [1.421, 3.504, 6.649], [3.222, 7.095, 7.685], [8.482, 4.317, 11.361], [3.409, 7.758, 6.207], [8.639, 8.682, 7.815], [7.094, 2.954, 14.879], [4.869, 7.239, 5.698], [3.291, 8.917, 11.061], [10.0, 7.893, 5.585], [8.78, 8.806, 6.166], [1.45, 0.109, 10.297], [7.026, 10.352, 9.022], [6.62, 1.654, 14.106], [2.233, 2.196, 14.696], [4.801, 9.566, 16.049], [0.812, 3.403, 10.024], [5.224, 0.85, 7.038], [3.758, 9.966, 8.724], [0.887, 2.938, 14.155], [2.953, 3.942, 11.306], [0.204, 5.249, 5.229], [0.657, 6.54, 7.467], [2.55, 9.512, 9.772], [5.748, 2.313, 6.517], [5.947, 4.581, 10.631], [1.365, 0.888, 18.04], [9.156, 2.414, 19.867], [8.092, 2.533, 23.765], [6.468, 0.793, 18.281], [7.611, 2.59, 18.599], [4.929, 4.382, 19.63], [4.894, 7.719, 19.714], [0.709, 7.858, 17.63], [6.341, 2.6, 20.147], [2.842, 6.038, 23.759], [10.49, 7.772, 19.548], [0.034, 2.536, 23.708], [3.634, 7.24, 17.016], [8.094, 6.032, 23.76], [2.836, 9.537, 23.763], [10.488, 7.788, 21.752], [9.239, 7.785, 23.338], [8.314, 3.887, 14.256], [6.652, 9.533, 22.238], [1.183, 2.594, 20.069], [9.24, 0.782, 23.34], [1.029, 6.046, 20.111], [7.765, 4.279, 21.949], [6.19, 7.833, 18.04], [9.157, 9.541, 19.669], [3.986, 0.784, 23.338], [5.238, 0.783, 21.754], [7.767, 0.78, 21.952], [2.305, 2.703, 18.278], [5.239, 7.782, 21.751], [3.986, 7.786, 23.335], [3.988, 4.285, 23.34], [10.479, 0.722, 19.595], [6.412, 9.444, 20.112], [0.869, 4.09, 17.944], [1.402, 6.038, 22.232], [7.708, 5.989, 18.31], [6.353, 4.332, 18.164], [6.652, 6.032, 22.237], [7.766, 7.784, 21.95], [5.238, 4.283, 21.755], [10.49, 0.784, 21.752], [1.124, 9.498, 20.087], [0.035, 6.037, 23.705], [7.352, 5.883, 14.592], [8.684, 7.852, 17.727], [3.969, 9.515, 19.122], [2.516, 7.788, 21.944], [2.517, 0.787, 21.947], [3.881, 2.237, 19.481], [6.651, 2.53, 22.238], [7.629, 9.513, 18.407], [1.4, 9.537, 22.233], [9.055, 0.84, 17.868], [5.041, 0.638, 19.689], [0.03, 9.537, 23.708], [1.403, 2.536, 22.235], [2.841, 2.537, 23.764], [3.9, 6.096, 19.878], [5.859, 6.835, 15.462], [9.108, 6.155, 19.685], [8.571, 7.475, 14.275], [5.277, 9.533, 23.706], [9.239, 4.281, 23.336], [5.283, 2.533, 23.712], [5.285, 6.037, 23.711], [8.088, 9.533, 23.771], [2.517, 4.286, 21.949], [6.428, 6.094, 20.026], [10.31, 4.36, 19.661], [10.489, 4.282, 21.75], [9.846, 7.604, 15.943], [5.144, 7.962, 16.591], [0.304, 5.538, 12.537], [4.63, 8.645, 13.245], [10.285, 3.111, 11.986], [8.953, 6.923, 11.457], [6.097, 9.901, 14.27], [0.705, 6.233, 15.062], [7.785, 9.968, 16.17], [7.785, 2.311, 16.324], [3.638, 4.266, 18.068], [0.123, 0.548, 12.574], [2.371, 9.373, 17.009], [4.007, 5.079, 16.063], [0.389, 0.133, 14.286], [10.155, 3.969, 15.959], [0.318, 9.14, 15.189], [8.59, 5.805, 16.254], [8.837, 4.206, 18.158], [6.101, 4.14, 15.341], [2.6, 2.838, 16.141]]}, "structure_after_r2SCAN": {"cell_angstrom": [10.5, 10.5, 29.0], "elements": "Si Si O O O O Si Si O Si Si Si O O Si O O O O O Si Si Si O Si Si O O Si Si O Si O O O O O Si Si O O O O O O O O O O O Si O Si O O O Si O O O Si O O O O O O O O Si Si O O O O O Hf Hf Hf O O O Hf O O O O O Hf O Hf O Hf O O O O Hf O O Hf O Hf Hf Hf O O Hf Hf O Hf O O O O O Hf O O O O O Hf Hf Hf O Hf O Hf O O O O O O Hf O O O O O Hf O Hf Al O O La La La O O O O O La La Al La O O O O O", "tags": "11101110100010000010101010011111000100001110011001001010010111100110010111211111121212222121212112221222111211222212111221212112221111222222112111111111111111111111", "positions_angstrom": [[3.513, 3.893, 12.742], [8.135, 1.047, 9.214], [1.987, 5.769, 9.626], [2.651, 1.291, 7.225], [5.001, 4.467, 12.908], [9.35, 0.692, 10.273], [3.649, 7.866, 12.209], [8.625, 1.405, 6.116], [4.395, 6.584, 11.504], [2.862, 2.906, 7.156], [1.826, 6.92, 8.509], [10.411, 3.842, 6.066], [2.278, 7.346, 12.977], [6.499, 3.457, 7.389], [7.624, 4.631, 7.433], [4.256, 3.054, 6.234], [7.015, 5.874, 6.609], [8.949, 10.359, 5.693], [6.858, 6.202, 12.543], [7.37, 8.236, 5.568], [0.043, 10.31, 11.028], [3.783, 0.12, 7.263], [2.188, 4.15, 9.808], [3.461, 9.398, 6.232], [5.581, 5.538, 11.814], [7.291, 8.768, 8.774], [8.755, 1.414, 7.759], [9.84, 1.104, 15.088], [8.716, 0.79, 16.155], [7.409, 3.964, 10.212], [10.215, 8.786, 11.261], [1.472, 6.03, 13.493], [2.096, 7.242, 5.362], [6.136, 8.044, 7.884], [7.091, 1.838, 5.63], [2.695, 4.926, 13.741], [9.135, 4.276, 6.979], [0.604, 6.722, 5.85], [6.324, 7.329, 6.42], [3.176, 3.6, 8.614], [3.492, 2.441, 13.456], [2.125, 0.532, 14.71], [7.418, 2.369, 9.864], [7.843, 4.937, 8.997], [9.776, 2.42, 5.484], [7.526, 7.997, 10.144], [1.565, 8.377, 9.117], [1.421, 3.504, 6.649], [3.222, 7.095, 7.685], [8.476, 4.305, 11.35], [3.409, 7.758, 6.207], [8.639, 8.682, 7.815], [7.214, 2.932, 14.767], [4.869, 7.239, 5.698], [3.267, 8.904, 11.047], [10.0, 7.893, 5.585], [8.78, 8.806, 6.166], [1.459, 0.126, 10.234], [7.026, 10.352, 9.022], [6.732, 1.666, 13.95], [2.353, 2.126, 14.593], [4.902, 9.55, 15.997], [0.782, 3.432, 9.978], [5.224, 0.85, 7.038], [3.758, 9.966, 8.724], [1.001, 2.868, 14.078], [2.959, 3.902, 11.254], [0.204, 5.249, 5.229], [0.657, 6.54, 7.467], [2.548, 9.507, 9.751], [5.748, 2.313, 6.517], [5.94, 4.559, 10.582], [1.521, 0.836, 17.91], [9.331, 2.346, 19.731], [8.277, 2.478, 23.632], [6.62, 0.745, 18.153], [7.776, 2.535, 18.478], [5.101, 4.314, 19.498], [5.062, 7.656, 19.589], [0.875, 7.79, 17.498], [6.517, 2.543, 20.024], [3.027, 5.983, 23.626], [10.664, 7.722, 19.412], [0.219, 2.481, 23.575], [3.802, 7.199, 16.918], [8.279, 5.977, 23.627], [3.02, 9.482, 23.63], [10.672, 7.734, 21.618], [9.424, 7.73, 23.205], [8.448, 3.844, 14.151], [6.837, 9.478, 22.105], [1.369, 2.55, 19.938], [9.424, 0.727, 23.207], [1.208, 5.992, 19.975], [7.95, 4.225, 21.815], [6.355, 7.79, 17.916], [9.329, 9.499, 19.53], [4.171, 0.729, 23.205], [5.423, 0.728, 21.62], [7.952, 0.726, 21.819], [2.476, 2.652, 18.147], [5.423, 7.727, 21.618], [4.171, 7.731, 23.202], [4.173, 4.23, 23.207], [10.646, 0.664, 19.459], [6.593, 9.397, 19.985], [1.036, 4.031, 17.81], [1.587, 5.983, 22.099], [7.87, 5.943, 18.19], [6.524, 4.282, 18.045], [6.837, 5.977, 22.104], [7.951, 7.729, 21.817], [5.423, 4.228, 21.622], [10.674, 0.729, 21.619], [1.299, 9.441, 19.949], [0.22, 5.982, 23.572], [7.48, 5.839, 14.483], [8.848, 7.818, 17.606], [4.14, 9.456, 19.014], [2.701, 7.734, 21.811], [2.702, 0.732, 21.814], [4.061, 2.174, 19.336], [6.836, 2.475, 22.105], [7.79, 9.466, 18.277], [1.584, 9.483, 22.1], [9.184, 0.775, 17.724], [5.21, 0.574, 19.564], [0.215, 9.483, 23.574], [1.588, 2.482, 22.102], [3.026, 2.482, 23.631], [4.084, 6.028, 19.766], [6.023, 6.831, 15.354], [9.288, 6.112, 19.546], [8.788, 7.323, 14.089], [5.462, 9.478, 23.572], [9.424, 4.227, 23.202], [5.468, 2.478, 23.579], [5.47, 5.982, 23.578], [8.272, 9.478, 23.638], [2.702, 4.231, 21.815], [6.608, 6.052, 19.903], [10.491, 4.316, 19.53], [10.674, 4.228, 21.617], [9.989, 7.534, 15.83], [5.301, 7.937, 16.484], [0.368, 5.461, 12.488], [4.625, 8.596, 13.225], [10.28, 3.073, 11.954], [9.012, 6.91, 11.437], [6.099, 9.949, 14.147], [0.839, 6.144, 15.017], [7.866, 9.93, 16.016], [7.888, 2.265, 16.202], [3.8, 4.216, 17.946], [0.173, 0.537, 12.508], [2.516, 9.327, 16.891], [4.131, 5.076, 15.947], [0.485, 0.087, 14.192], [10.267, 3.907, 15.867], [0.397, 9.09, 15.073], [8.707, 5.767, 16.153], [9.001, 4.156, 18.052], [6.229, 4.119, 15.23], [2.774, 2.755, 16.026]]}, "run_times": ["melt and quench of 2 cells with the learned potential PET-MAD, 64 runs (164 atoms): 2,437 to 4,564 s each on 4 vCPUs (AMD EPYC, Intel Xeon).", "r²SCAN relaxation, 128 runs (164 atoms): 139 to 1,220 s each on 16 vCPUs (AMD EPYC, Intel Xeon).", "HSE06 single point, 4 runs (164 atoms): 522 to 1,167 s each on 16 vCPUs (AMD EPYC, Intel Xeon)."]}